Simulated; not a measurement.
{"formula": "LiAu2F8", "space_group": "C2/m", "property": "relaxed structure and formation energy", "method": {"name": "r²SCAN+rVV10", "program": "our DFT code", "known_error": "On layered crystals in our tests, it missed measured formation enthalpies by 0.08 eV per atom and volumes by 1.9% on average; but in 131 F-rich crystals, r²SCAN+rVV10, mostly without a U, made every volume smaller than the measured one, by 6% on average. Its competing phases and elements may have used any of our builds. Put on one zero, their energies agreed within 0.13 meV per atom in nine of ten, but about one magnetic run in fifty ended in another state."}, "notes": ["A learned potential took the relaxation's first steps, and DFT finished it. No distortion of lower symmetry was looked for, except any that an order of spins or orbitals brings, so the crystal may be unstable against one.", "The values with spin–orbit coupling rest on a further run, with no atom moved and the spins started along c. All the others leave it out. In our tests on six compounds, our DFT code and VASP differed by 0.01 eV per atom on average in the coupling's effect on the formation energy.", "The hull is built from a list of measured and predicted phases of these elements, in the same method. Most of those were relaxed by a learned potential and then loosely by DFT, which in a few left the potential's cell as it was.", "In our tests the cohesive energies of 22 transition metals missed by 0.4 eV per atom on average, and a compound carries its elements' errors in proportion.", "A label such as F1 counts that element's sites, in the structure's order.", "The formation energy is relative to bcc Li, fcc Au and F₂ molecules.", "Our list of phases has no other structure of this formula, so none was compared.", "Its gap is called direct or indirect in the zone of the magnetic cell, which is twice as large as the crystal's primitive cell and folds its bands.", "r²SCAN+rVV10 can choose the wrong magnetic order, or give one to a crystal that really has none."], "caution": "Some of these results are doubtful; see the notes after them.", "values": {"formation_energy_eV_per_atom": -1.5, "energy_above_hull_meV_per_atom": 50, "cohesive_energy_eV_per_atom": 2.99, "band_gap_eV": 0.25, "gap_is_direct": false, "least_direct_gap_eV": 0.31, "density_g_per_cm3": 6.62, "volume_Å3_per_atom": 12.6, "magnetic_order": "antiferromagnetic", "kind_of_order_is_decided_in_this_method": true, "net_moment_μB_per_formula_unit": 0.0, "formation_energy_with_spin_orbit_eV_per_atom": -1.533, "band_gap_with_spin_orbit_eV": 0.21, "dimensions_of_bonding": 2, "is_polar": false, "nearest_neighbours_Å": {"Au–F": 1.9, "Li–F": 1.9}, "neighbours": {"Li": "6 F (2 at 1.90 and 4 at 2.12 Å) [LiF₆ octahedron, uneven bonds, angles 73 to 107°]", "Au": "5 F (1 at 1.90, 3 at 1.93 and 1 at 2.44 Å) [AuF₄ square; 2 more F at 2.86 Å]", "F1": "1 Li at 1.90 Å and 1 Au at 1.90 Å", "F2": "2 Au at 1.93 and 2.44 Å (108° apart)", "F3": "1 Au at 1.93 Å and 1 Li at 2.12 Å"}, "shortest_distances_of_other_pairs_Å": {"Li–Au": 3.46, "Au–Au": 3.55}, "lowest_mixture_of_other_formulas": [{"formula": "AuF3", "space_group": "P6_122", "share_of_atoms": 0.364, "formation_energy_eV_per_atom": -1.153, "structure_is_from": "the Materials Project"}, {"formula": "LiAuF6", "space_group": "R-3", "share_of_atoms": 0.364, "formation_energy_eV_per_atom": -1.662, "structure_is_from": "the Materials Project"}, {"formula": "LiAuF4", "space_group": "C2/c", "share_of_atoms": 0.273, "formation_energy_eV_per_atom": -1.929, "structure_is_from": "the Materials Project"}], "energy_above_that_mixture_meV_per_atom": 50}, "structure": {"cell": {"a": 9.044, "b": 6.358, "c": 4.967, "beta": 103.93}, "sites": [["Li", "2a", 0, 0, 0], ["Au", "4i", 0.3246, 0, 0.7458], ["F", "4i", 0.1112, 0, 0.7217], ["F", "4i", 0.46, 0, 0.2336], ["F", "8j", 0.1708, 0.1972, 0.239]], "relaxed_in": "r²SCAN+rVV10", "before_relaxation": {"source": "a calculated one from the Alexandria database", "space_group": "C2/m", "cell": {"a": 9.259, "b": 6.574, "c": 5.259, "beta": 98.46}, "sites": [["Li", "2a", 0, 0, 0], ["Au", "4i", 0.3378, 0, 0.7502], ["F", "4i", 0.1268, 0, 0.7372], ["F", "4i", 0.4511, 0, 0.2417], ["F", "8j", 0.1577, 0.2032, 0.2385]]}}, "notes_on_the_results": {"notes": ["Through its 6 F, Li shares corners with 6 Au. Through its 5 F, Au shares an edge with 1 Au, and corners with 3 Li.", "The strongest bonds, judged by their lengths, form layers, and the shortest contact between those is F–F at 2.57 Å.", "Spin–orbit coupling changes the gap by at most a third, and on average narrows the direct gaps by under a third of the least one, so the bands are taken not to be inverted by it.", "In r²SCAN+rVV10, a gap as narrow as this crystal's is often half the real one, or less."]}, "run_times": {"relaxation_and_ground_state": ["The learned potential PET-MAD, first guess at the structure, which DFT may not use (11 atoms): 13 s on 4 vCPUs (Intel Xeon).", "Our DFT code, r²SCAN+rVV10 single point, 2 runs (11 atoms): 12 s (64 k-points, spin-polarised) and 24 s (150 k-points, light settings) on 4 vCPUs (Intel Xeon).", "Our DFT code, r²SCAN+rVV10 single point, 23 runs (spin-polarised, light settings): from 5 s (11 atoms, 144 k-points) to 27 s (22 atoms, 72 k-points) on 16 vCPUs (Intel Xeon), summing to 4.8 min.", "Our DFT code, r²SCAN+rVV10 relaxation, 3 runs (spin-polarised): from 29 s (11 atoms, 640 k-points, 2 steps) to 2.7 min (22 atoms, 320 k-points, 8 steps) on 16 vCPUs (Intel Xeon), summing to 4.5 min.", "Our DFT code, r²SCAN+rVV10 single point with band energies, 4 runs (22 atoms, spin-polarised): from 10 s (45 k-points, bands at 14 k-points) to 2.1 min (320 k-points, bands at 252 k-points) on 16 vCPUs (Intel Xeon), summing to 4.3 min.", "Our DFT code, r²SCAN+rVV10+SOC single point with band energies, 2 runs (22 atoms, 45 k-points): 67 s (bands at 14 k-points) and 73 s (with a search for the band edges over many further k-points) on 16 vCPUs (Intel Xeon).", "Together these used 4.3 vCPU-hours."]}}